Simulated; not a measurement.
{"property": "core-level binding energies and their shifts (XPS)", "molecule": "OsO4", "molecule_name": "osmium tetroxide", "structure_from": "One conformer of a single free molecule, which r²SCAN+rVV10 in our DFT code relaxed from the learned potential OrbMol's. Some such vapours are largely dimers, and some of these compounds may never have been made.", "definition": "A binding energy is the energy that takes one electron out of that atom's core shell, with the other electrons relaxed and the nuclei held, as in the main line of an X-ray photoelectron spectrum (XPS). It counts from the vacuum level. A shift is this line less the other, so that a positive one is a higher binding energy. Its initial-state part is the change in the depth of the shell's Kohn–Sham level without a hole, and its final-state part is the rest, which is negative where the hole is better screened. Satellites, multiplets and vibrations are left out.", "method": "Plane-wave PAW DFT in VASP 6.6.1, in r²SCAN, HSE06, RPBE and PBEsol, all on that one structure, with a cutoff of 450 eV, real-space projectors, Gaussian smearing of 0.05 eV and a cube 13 Å wide, with the Coulomb kernel cut off. The PAW files are Os and O. Each energy is the difference of two self-consistent total energies, with and without the hole (ΔSCF). The hole is spherical and has no spin, and the rest of the core is frozen. The runs have no spin. The electron leaves the molecule. With a hole the bands' fillings are held, with few or no empty bands, so VASP's warnings of too few bands and of their order are expected. The energy is minimised until a step gains under 3 meV, or for at most 40 steps (twice, if those still gain over 30), in PBEsol from the ground state's orbitals, and then in each other functional from the last one's. That aims at the state which grows out of the ground state, though where the hole pulls an empty level down, electrons can drift into it. Charges are Bader's, from critic2, and count the hole's own. They're only a rough guide to a shift, since a hole makes its atom's basin swell, and the border between two atoms of one element moves easily.", "scale": "The calculation gives only differences, so each functional is made to match one measured line of each element, which no shift depends on: Os 4f7/2 at 50.7 eV from the Fermi level in osmium (as given by the X-Ray Data Booklet), with HSE06 made to match r²SCAN on OsCp2 gas instead; O 1s at 539.9 eV in H2O gas (as given by Ozaki et al., 2016). ", "known_errors": "Our lab check was on free molecules. r²SCAN missed 90 measured shifts between two gases or two atoms of one by 0.14 eV on average, or 7% of their mean size (HSE06 by 0.16 eV, RPBE by 0.21 eV and PBEsol by 0.17 eV), and by 0.8 at most, and had the right sign in 86 of the 86 of 0.2 eV or more. That met our own marks. It didn't cover all of this molecule's elements. A transition metal's own line in a compound is less sure: r²SCAN missed 6 measured shifts of Ti, Cr, Fe and Co between gases by 0.45 eV on average, or 18% (HSE06 by 0.30 eV). The scale of Os is set in a metallic crystal, and carries over to other materials less well. On such scales r²SCAN's binding energies of gases were off from measurements by -0.1 to +0.1 eV for Sn, -1.2 to -0.3 eV for Ti, -1.1 to -0.3 eV for Cr, +0.3 to +0.4 eV for Fe and +0.2 to +0.9 eV for Co (at most 0.3%), and no other element was tested. A distance between such a line and another element's has that error too, and shifts between like compounds should be surer. On the molecules by which we chose the PAW files, r²SCAN's shifts differed on average from those of all-electron PySCF, whose whole core relaxes, by 0.56 eV for Os (7%; 2 molecules; 0.06 eV in the final-state part alone) and 0.03 eV for O (2%; 8 molecules; 0.05 eV in the final-state part alone). A line also depends on its structure: bonds 0.02 Å shorter moved one molecule's Hf 4f by 0.22 eV.", "second_code": "PySCF repeated the shifts on the same structures, also with a spherical hole that has no spin, but always in the line's own shell, and with the whole core relaxed. Its r²SCAN has all electrons, scalar relativity (X2C), and Dyall's triple-zeta basis, with its core functions on the hole's atom. That missed 84 of our check's measured shifts by 0.14 eV on average, or 7%, where VASP's r²SCAN missed them by 0.13.", "lines": [{"line": "Os 4f7/2", "atom": "Os1", "which_is": "Os bonded to 4 O", "atoms_like_it_with_itself": 1, "bond_lengths_ang": {"O": [1.7, 1.7, 1.7, 1.7]}, "doubt": "The functionals differ by over 1 eV, which is far more than usual.", "binding_energy_eV": {"r²SCAN": 65.15, "HSE06": 65.69, "RPBE": 64.44, "PBEsol": 64.46}, "shifts": [{"from": "free OsCp2's Os bonded to 10 C", "eV": {"r²SCAN": 9.17, "HSE06": 9.71, "RPBE": 8.55, "PBEsol": 8.47}, "initial-state_part_in_r²SCAN_eV": 7.85, "final-state_part_in_r²SCAN_eV": 1.32}], "that_shift_in_PySCF": {"eV": {"r²SCAN": 8.63}}, "in_r²SCAN": {"bader_charge_without_and_with_the_hole_e": [2.54, 2.12]}}, {"line": "O 1s", "atom": "O2", "which_is": "O bonded to Os", "atoms_like_it_with_itself": 4, "bond_lengths_ang": {"Os": [1.7]}, "binding_energy_eV": {"r²SCAN": 539.39, "HSE06": 539.43, "RPBE": 539.21, "PBEsol": 539.47}, "shifts": [{"from": "free H2O's O bonded to 2 H", "eV": {"r²SCAN": -0.51, "HSE06": -0.47, "RPBE": -0.69, "PBEsol": -0.43}, "initial-state_part_in_r²SCAN_eV": 2.43, "final-state_part_in_r²SCAN_eV": -2.94}], "that_shift_in_PySCF": {"eV": {"r²SCAN": -0.52}}, "in_r²SCAN": {"bader_charge_without_and_with_the_hole_e": [-0.63, -0.38]}}], "agreement_of_the_functionals": {"shifts_whose_sign_they_agree_on": 2, "shifts_whose_sign_they_disagree_on": 0, "their_mean_span": "0.75 eV, or 16% of the shifts' mean size"}, "structure": {"about": "In Å. The atoms with lines are numbered.", "atoms": ["Os1 0.00 0.00 0.00", "O2 -0.44 -0.64 1.51", "O 1.36 -0.83 -0.59", "O 0.37 1.65 0.17", "O -1.29 -0.18 -1.09"]}, "run_times": ["a molecule's ground state and core hole in PySCF, in r²SCAN, 2 runs (5 atoms): 107 to 121 s each on 16 vCPUs (AMD EPYC, Intel Xeon)."]}